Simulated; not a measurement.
{"formula": "SrSiN2", "space_group": "P2_1/c", "property": "lattice thermal conductivity", "of": {"temperature_K": 300}, "method": {"name": "the phonons' Boltzmann equation with three-phonon, four-phonon and isotope scattering, and wave-like tunnelling between branches, on forces from r²SCAN", "program": "The DFT code, phono3py 4.13 and FourPhonon 1.3, with our own scripts for the force constants", "known_error": "In our test of r²SCAN near 300 K on 44 crystals that are bonded in three dimensions, it lay typically 13% above single crystals' measured values and 50% above polycrystals', and one in ten was off by a factor of 2."}, "notes": ["The conductivity is a mean over directions, for the perfect lattice as it is at 0 K, whether or not that survives to this temperature.", "The force constants were fitted to the forces in 86 randomly displaced supercells, with Born charges found by perturbation theory with r²SCAN.", "The strongest bonds set the cubic forces' share, which says little of a loosely held atom.", "The carriers' medians are weighted by the heat that each mode carries, and that of the free path needn't be the product of the other two. These medians follow whichever modes still carry the heat, so more scattering can raise them.", "Branches are counted from the lowest at each wavevector.", "The phonons' mesh has 441 wavevectors, and a listed mode's share of the heat is that of all its equivalent wavevectors together. The modes nearest Γ also stand for the longer waves that the mesh misses, so their shares, and those of the lowest frequencies, depend on the mesh.", "Tunnelling between branches is in the conductivity, and is left out of the shares of the heat and of the medians.", "The grains' walls are taken to scatter every phonon. The values by axis within one grain have the bulk crystal's tunnelling.", "An element's sites are numbered in the order in which the structure lists them.", "Wavevectors q are in the reciprocal axes of the conventional cell.", "The remaining notes are on the crystal's structure and ground state.", "The gap in r²SCAN is typically 20 to 30% too narrow, by our tests."], "values": {"conductivity_W_per_m_K": 4.2, "conductivity_by_axis_W_per_m_K": {"a": 3.5, "b": 4.3, "c": 5.3}, "principal_conductivities_W_per_m_K": [3.0, 4.3, 5.4], "isotopically_pure_conductivity_W_per_m_K": 4.3, "conductivity_in_100_nm_grains_W_per_m_K": 3.5, "conductivity_by_axis_within_one_100_nm_grain_W_per_m_K": {"a": 2.7, "b": 3.8, "c": 4.7}, "frequency_below_which_heat_is_carried_in_100_nm_grains_cm-1": {"50%": 124, "90%": 530}, "percent_of_heat_by_the_lowest_three_branches_in_100_nm_grains": 39, "lattice_thermal_diffusivity_mm2_per_s": 2.1, "isochoric_heat_capacity_MJ_per_m3_K": 2.06, "heat_carriers": {"median_free_path_nm": 5.3, "median_speed_km_per_s": 2.8, "median_lifetime_ps": 3.0, "percent_of_heat_capacity_that_carries_half_the_heat": 5.4}, "frequency_below_which_heat_is_carried_cm-1": {"50%": 95, "90%": 499}, "percent_of_heat_by_frequency_cm-1": {"0 to 100": 52, "100 to 200": 16, "200 to 300": 7, "300 to 400": 9, "400 to 500": 5, "500 to 600": 3, "600 to 700": 3, "over 700": 4}, "percent_of_heat_by_branch": {"1": 15, "2": 19, "3": 14, "4": 3, "5": 3, "6": 2, "7 to 48": 44}, "modes_that_carry_the_most_heat": [{"branch": 2, "at": "q = (0, 1/7, 0)", "equivalent_wavevectors": 2, "frequency_cm-1": 20, "speed_km_per_s": 3.1, "lifetime_ps": 68, "percent_of_heat": 2.3}, {"branch": 3, "at": "q = (1/7, 0, 0)", "equivalent_wavevectors": 2, "frequency_cm-1": 53, "speed_km_per_s": 6.0, "lifetime_ps": 14, "percent_of_heat": 2.3}, {"branch": 2, "at": "q = (0, 0, 1/9)", "equivalent_wavevectors": 2, "frequency_cm-1": 24, "speed_km_per_s": 4.7, "lifetime_ps": 24, "percent_of_heat": 2.1}, {"branch": 3, "at": "q = (1/7, 0, −1/9)", "equivalent_wavevectors": 2, "frequency_cm-1": 58, "speed_km_per_s": 6.7, "lifetime_ps": 10, "percent_of_heat": 2.0}, {"branch": 3, "at": "q = (1/7, 1/7, −1/9)", "equivalent_wavevectors": 4, "frequency_cm-1": 67, "speed_km_per_s": 5.7, "lifetime_ps": 8.5, "percent_of_heat": 2.0}, {"branch": 2, "at": "q = (1/7, 0, −1/9)", "equivalent_wavevectors": 2, "frequency_cm-1": 33, "speed_km_per_s": 4.6, "lifetime_ps": 20, "percent_of_heat": 1.9}, {"branch": 3, "at": "q = (0, 0, 1/9)", "equivalent_wavevectors": 2, "frequency_cm-1": 50, "speed_km_per_s": 6.2, "lifetime_ps": 12, "percent_of_heat": 1.8}, {"branch": 1, "at": "q = (0, 0, 1/9)", "equivalent_wavevectors": 2, "frequency_cm-1": 22, "speed_km_per_s": 2.9, "lifetime_ps": 42, "percent_of_heat": 1.4}], "heat_capacity_weighted_anharmonic_linewidth_percent_of_frequency": 1.9, "cubic_forces_at_classical_thermal_displacements_percent_of_harmonic": 13, "four_phonon_percent_of_heat_carrying_phonons_scattering": 10, "tunnelling_percent_of_conductivity": 9}, "structure": {"cell": {"a": 5.995, "b": 7.273, "c": 5.509, "beta": 113.49}, "sites": [["Sr", "4e", 0.1617, 0.0707, 0.3241], ["Si", "4e", 0.3926, 0.6413, 0.4343], ["N", "4e", 0.2819, 0.7274, 0.1188], ["N", "4e", 0.2932, 0.0899, 0.9162]], "relaxed_in": "r²SCAN", "starting_structure": "a measured one from the Crystallography Open Database"}, "ground_state": {"method": "r²SCAN", "program": "dft", "energy_above_hull_meV_per_atom": 0, "magnetic_order": "none"}, "notes_on_the_results": {"notes": ["The direction of the lowest principal value lies 5° from the normal to b and c.", "The conductivity would be 12% higher without four-phonon scattering, and 2% lower in the relaxation-time approximation.", "Our own correction for the longest sound waves, which phono3py's mesh samples poorly, gives 10% of the conductivity.", "Tunnelling isn't calculated again for the mean values without four-phonon scattering, with one isotope of each element and in grains, but is held at 0.37 W/(m K).", "By the fitted force constants, the lowest optical mode at Γ is 92 cm⁻¹, with 90% of its kinetic energy on Sr; and the lowest mode of the waves that double the cell, at q = (1/2, 0, 0), is 48 cm⁻¹, moving the atoms mostly along b, with 58% of its kinetic energy on Sr, 21% on Si and 20% on N (11% on N1).", "A separate calculation of its harmonic spectrum, by frozen waves, found no imaginary mode at its own wavevectors."]}, "run_times": {"this_property": ["Drawing of randomly displaced supercells: 2 s on 4 vCPUs (Intel Xeon).", "r²SCAN single point, 58 runs: from 9 s (80 atoms, 4 k-points) to 28 s (80 atoms, 2×2×2 k-mesh) on 16 vCPUs (AMD EPYC), summing to 12 min.", "r²SCAN single point, 32 runs: from 12 s (48 atoms, 4 k-points) to 24 s (64 atoms, 4 k-points) on 4 vCPUs (AMD EPYC), summing to 9.8 min.", "r²SCAN DFPT permittivity and Born charges with their ground state (16 atoms, 48 k-points, further k-points of its own for the field's response): 12 s on 16 vCPUs (AMD EPYC).", "phono3py and FourPhonon, phonon Boltzmann transport with three-phonon scattering and randomly sampled four-phonon processes, after a fit of force constants to given forces (16 atoms, 441 three-phonon q-points): 4.5 min on 16 vCPUs (Intel Xeon).", "Together these used 5.1 vCPU-hours."]}}